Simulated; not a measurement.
{"formula": "Ag6AuZn5", "space_group": "Immm", "property": "plasma frequency and Fermi velocity", "method": {"name": "r²SCAN", "program": "The DFT code and BoltzTraP2 26.3.1", "known_error": "In our tests on 28 metals, its plasma frequencies missed the measured ones by 13% in the median and were mostly too high, most of all in the magnets Fe and FeSn, at 1.7 and 2.6 times the measured."}, "notes": ["BoltzTraP2 interpolated the bands from 3449 irreducible k-points. The sums over the Fermi surface are at 300 K, without spin–orbit coupling. The plasma frequency is Drude's, unscreened. All electrons are taken to have one mean free path λ, which isn't calculated. Correlations that make electrons heavier are left out."], "values": {"plasma_frequency_eV": 7.89, "rms_fermi_velocity_1e5_m_per_s": 12.3, "resistivity_times_mean_free_path_1e-16_ohm_m2": 10.1, "lowest_plasma_frequency_eV": 7.46, "highest_plasma_frequency_eV": 8.6, "resistivity_times_mean_free_path_along_best_axis_1e-16_ohm_m2": 8.81, "resistivity_times_mean_free_path_along_worst_axis_1e-16_ohm_m2": 11.1}, "structure": {"cell": {"a": 4.205, "b": 7.226, "c": 12.523}, "sites": [["Ag", "4g", 0, 0.2726, 0], ["Ag", "8l", 0, 0.2357, 0.33], ["Au", "2b", 0, 0.5, 0.5], ["Zn", "2c", 0.5, 0.5, 0], ["Zn", "4i", 0, 0, 0.1558], ["Zn", "4j", 0.5, 0, 0.3243]], "relaxed_in": "r²SCAN", "starting_structure": "a calculated one from the Alexandria database"}, "ground_state": {"method": "r²SCAN", "program": "dft", "energy_above_hull_meV_per_atom": 34, "magnetic_order": "none"}, "notes_on_the_results": {"notes": ["The plasma frequency is 8.60 eV along a, 7.55 along c and 7.46 along b, with a root mean square of 7.89. On their own k-mesh, these sums have 0.25 states per eV and atom at the Fermi level.", "The resistivity times λ is 8.81 × 10⁻¹⁶ Ω m² along a, 10.8 along c and 11.1 along b, with a harmonic mean of 10.1."]}, "run_times": {"this_property": ["r²SCAN single point with band energies, 13 runs (12 atoms, 240 k-points): from 11 s (bands at 77 k-points) to 72 s (bands at 863 k-points) on 16 vCPUs, summing to 7.2 min.", "BoltzTraP2, band interpolation and Boltzmann transport, 4 runs (12 atoms, 6 bands): from 10 s (77 irreducible k-points) to 16 s (1,272 irreducible k-points) on 4 vCPUs (AMD EPYC), summing to 47 s.", "BoltzTraP2, band interpolation and Boltzmann transport (12 atoms, 6 bands, 3,449 irreducible k-points): 43 s on 32 vCPUs (Intel Xeon).", "Together these used 2.3 vCPU-hours."]}}